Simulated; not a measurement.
{"formula": "BaAu2SnTe4", "space_group": "I222", "property": "band gap under pressure", "method": {"name": "r²SCAN+rVV10, from cells of slightly less and more volume with the shape and atoms relaxed, at 0 K", "program": "dft", "known_error": "In our tests of r²SCAN on nine mostly stiff crystals without moments, the gap's dE/d ln V was on average 1.0 eV from the measured one and its dE/dP 7 meV per GPa, though a soft crystal's error per GPa can be many times that."}, "notes": ["The remaining notes are on the crystal's structure and ground state.", "The ground state's two gaps alone don't show whether spin–orbit coupling has inverted the bands.", "Without spin–orbit coupling, a narrow gap in r²SCAN+rVV10 of a compound of Sb, Te, Hg or Tl can be too wide as well as too narrow."], "caution": "Some of these results are doubtful; see the notes after them.", "structure": {"cell": {"a": 7.363, "b": 8.464, "c": 8.786}, "sites": [["Ba", "2a", 0, 0, 0], ["Au", "4j", 0, 0.5, 0.167], ["Sn", "2c", 0, 0, 0.5], ["Te", "8k", 0.2199, 0.1892, 0.3184]], "relaxed_in": "r²SCAN+rVV10", "starting_structure": "a calculated one from the Alexandria database"}, "values": {"gap_slope_with_pressure_meV_per_GPa": null, "gap_slope_with_log_volume_eV": null, "least_direct_gap_slope_with_log_volume_eV": null, "hydrostatic_bulk_modulus_GPa": 24.6}, "ground_state": {"method": "r²SCAN+rVV10", "program": "dft", "energy_above_hull_meV_per_atom": 37, "band_gap_eV": 0.09, "band_gap_with_spin_orbit_eV": 0.09, "magnetic_order": "none"}, "notes_on_the_results": {"notes": ["With 1% less and more volume (steps of 0.01 in ln V), and the shape and atoms relaxed, the pressure changes by +0.25 and −0.24 GPa, which is a bulk modulus of 24.6 GPa. Each 1% of volume changes a by 0.08%, b by 0.47% and c by 0.44%.", "The r²SCAN+rVV10 gap falls under 0.05 eV, which counts as none, when squeezed, so no slope is given. From the squeezed cell to the stretched one, the conduction bands begin 0.046, 0.098 and 0.149 eV above the top of the valence bands.", "Spin–orbit coupling may invert the bands, and these values, which leave it out, could then be far off."]}, "run_times": {"this_property": ["r²SCAN+rVV10 relaxation in a fixed cell, 6 runs (8 atoms, 144 k-points): from 8 s (1 step) to 25 s (4 steps) on 16 vCPUs (AMD EPYC), summing to 96 s.", "r²SCAN+rVV10 single point with band energies, 3 runs (8 atoms): from 15 s (96 k-points, bands at 90 k-points) to 23 s (144 k-points, bands at 153 k-points) on 16 vCPUs (AMD EPYC), summing to 55 s.", "Together these used 40 vCPU-minutes."]}}